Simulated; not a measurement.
{"formula": "TiV2S6", "space_group": "C2/m", "property": "magnetic ground state among collinear orders", "method": {"name": "r²SCAN+rVV10", "program": "dft", "known_error": "On metals of V to Ni other than oxides and halides in our tests, it told rightly whether a magnet has a net moment or is an antiferromagnet in 82 of 96, made strong magnets' net moments 14% too large on average, and gave moments to 13 of 22 that have no magnetic order. Its competing phases and elements may have used any of our builds. Put on one zero, their energies agreed within 0.13 meV per atom in nine of ten, but about one magnetic run in fifty ended in another state."}, "notes": ["The moments are spins alone, and a site's is that within a sphere whose radius is about 0.4 of its atom's shortest bond.", "A label such as S1 counts that element's sites, in the structure's order.", "The polarisation is averaged over about 0.1 eV.", "Moments that are too large can reverse the polarisation's sign, as they do in iron.", "In our tests, without rVV10, r²SCAN made most magnetic metals' net moments too large, a few by over half. A weak moment can be several times too large, and even a large one may not be real.", "Without a U, r²SCAN+rVV10 can turn an insulating sulfide or selenide with moments into a metal, as r²SCAN did GaV₄S₈ in our tests, though most such metals had no gap in HSE06 either."], "caution": "Some of these results are doubtful; see the notes after them.", "structure": {"cell": {"a": 15.317, "b": 3.283, "c": 7.055, "beta": 108.88}, "sites": [["Ti", "2a", 0, 0, 0], ["V", "4i", 0.327, 0, 0.6584], ["S", "4i", 0.1665, 0, 0.0954], ["S", "4i", 0.168, 0, 0.5798], ["S", "4i", 0.4944, 0, 0.7501]], "relaxed_in": "r²SCAN+rVV10", "starting_structure": "a calculated one from the Alexandria database"}, "values": {"magnetic_order": "ferromagnetic", "kind_of_order_is_decided_in_this_method": false, "net_moment_μB_per_formula_unit": 2.07, "magnetisation_T": 0.14, "site_moments_μB": {"Ti": 0.08, "V": 1.04, "S1": -0.08, "S2": -0.09, "S3": -0.06}, "spin_polarisation_at_fermi_level_percent": 76, "list_of_orders": [{"order": "parallel spins", "energy_meV_per_magnetic_atom": 0}, {"order": "spins opposed in none of the V–V pairs at 3.14 Å, none at 5.90 Å and all at 6.23 Å", "energy_meV_per_magnetic_atom": 1.1}, {"order": "spins opposed in none of the V–V pairs at 3.14 Å, all at 5.90 Å and none at 6.23 Å", "energy_meV_per_magnetic_atom": 17.7}, {"order": "spins opposed in none of the V–V pairs at 3.14 Å, all at 5.90 Å and all at 6.23 Å", "energy_meV_per_magnetic_atom": 21}, {"order": "spins opposed in all of the V–V pairs at 3.14 Å, none at 5.90 Å and none at 6.23 Å (0.8 μB on V)", "energy_meV_per_magnetic_atom": 104}]}, "ground_state": {"method": "r²SCAN+rVV10", "program": "dft", "energy_above_hull_meV_per_atom": 38}, "notes_on_the_results": {"notes": ["By their coarse meshes of k-points, the list's energies can be several meV off.", "The magnetic order is undecided, since the lowest states are too close to rank with confidence. One of them has opposed spins and no net moment, and the values are for another.", "This is the lowest state found from 19 collinear starts. The list's distances and energies, per V, are from rougher runs with fewer k-points, on the structure relaxed from parallel spins. With the two compared states relaxed and with the full k-points, the best other state lies 0.9 meV per V higher. The list leaves out further states, from +54 up."]}}